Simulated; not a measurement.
{"formula": "Nb3WTe6Se2", "space_group": "Imm2", "property": "magnetic ground state among collinear orders", "method": {"name": "r²SCAN+rVV10", "program": "dft", "known_error": "On metals with no moment on V to Ni or in an f shell in our tests, it told rightly whether a magnet has a net moment or is an antiferromagnet in 4 of 7, gave moments to 7 of 18 that have no magnetic order, and made weak magnets' moments several times too large. Its competing phases and elements may have used any of our builds. Put on one zero, their energies agreed within 0.13 meV per atom in nine of ten, but about one magnetic run in fifty ended in another state."}, "notes": ["The moments are spins alone, and a site's is that within a sphere whose radius is about 0.4 of its atom's shortest bond.", "A label such as Nb2 counts that element's sites, in the structure's order.", "The values with spin–orbit coupling rest on a further run, with no atom moved and the spins started along c. All the others leave it out.", "r²SCAN+rVV10 can give a metal moments that are too large, or that the real one lacks, and can choose the wrong order."], "caution": "Some of these results are doubtful; see the notes after them.", "structure": {"cell": {"a": 3.604, "b": 27.034, "c": 6.245}, "sites": [["Nb", "2a", 0, 0, 0], ["Nb", "4d", 0, 0.2494, 0.0238], ["W", "2b", 0, 0.5, 0.0451], ["Te", "4d", 0, 0.182, 0.3591], ["Te", "4d", 0, 0.3191, 0.3554], ["Te", "4d", 0, 0.4356, 0.6988], ["Se", "4d", 0, 0.0606, 0.682]], "relaxed_in": "r²SCAN+rVV10", "starting_structure": "a calculated one, made by putting other elements into a structure from the Materials Project or the Crystallography Open Database and relaxing it with the learned potential PET-OMat"}, "values": {"magnetic_order": "antiferromagnetic", "kind_of_order_is_decided_in_this_method": false, "net_moment_μB_per_formula_unit": 0.0, "site_moments_μB": {"Nb2": [0.48, -0.48, 0.15, -0.15]}, "with_spin_orbit": {"sizes_of_spin_moments_μB": {"Nb": {"from": 0.0, "to": 0.46}}}, "without_it_on_the_same_k_points": {"sizes_of_spin_moments_μB": {"Nb": {"from": 0.0, "to": 0.48}}}, "list_of_orders": [{"order": "parallel spins (0.5 μB on Nb)", "energy_meV_per_magnetic_atom": 0}, {"order": "spins opposed in none of the Nb2–Nb2 pairs at 6.25 Å and all at 13.53 Å (0.5 μB on Nb)", "energy_meV_per_magnetic_atom": 0.1}, {"order": "the ground state's order (spins opposed in all of the Nb2–Nb2 pairs at 6.25 Å)", "energy_meV_per_magnetic_atom": 0.4}, {"order": "no moments", "energy_meV_per_magnetic_atom": 33}]}, "ground_state": {"method": "r²SCAN+rVV10", "program": "dft", "energy_above_hull_meV_per_atom": 51}, "notes_on_the_results": {"notes": ["By their coarse meshes of k-points, the list's energies can be several meV off.", "The magnetic order is undecided, since the lowest states are too close to rank with confidence. One of them has a net moment of 1.5 μB per formula unit, and the values are for another. Spins are parallel out to 3.60 Å, and opposed in all of the Nb2–Nb2 pairs at 6.25 Å and in 2/3 at 7.21 Å. The spins form alternating (011) layers, 6.1 Å apart.", "This is the lowest state found from 11 collinear starts. The list's distances and energies, per magnetic atom, are from rougher runs with fewer k-points, on the structure relaxed from parallel spins. With the two compared states relaxed and with the full k-points, this state lies 2.0 meV per magnetic atom below parallel spins. The atoms that count as magnetic here are 1/3 of the Nb.", "In its magnetic order, a distortion shifts atoms by up to 0.01 Å, which is averaged out in the structure that is given."]}}